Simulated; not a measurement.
{"formula": "BaAg2GeSe3S", "space_group": "Cm", "property": "spin–orbit splittings at the band edges", "method": {"name": "r²SCAN with spin–orbit coupling", "program": "dft", "known_error": "In our tests on 11 semiconductors with no atom heavier than tellurium, r²SCAN's split-off energies were typically 5% under the measured ones (in Carrier and Wei, arXiv:cond-mat/0403409), while its gaps are usually too narrow, and its spin splittings have had only one test against measurement (Sakano et al., arXiv:1205.3005)."}, "notes": ["The bands, and so the gap, were made self-consistent with spin–orbit coupling, with no atom moved.", "Coordinates of k are in the reciprocal axes of the conventional cell.", "The remaining notes are on the crystal's structure and ground state.", "r²SCAN+rVV10 puts Cu's and Ag's filled d levels too high, so such a compound's gap is typically 0.6 to 1.1 eV too narrow, and can close."], "caution": "Some of these results are doubtful; see the notes after them.", "structure": {"cell": {"a": 8.206, "b": 10.021, "c": 6.418, "beta": 129.36}, "sites": [["Ag", "4b", 0, 0.2429, 0], ["Ba", "2a", 0.4862, 0, 0.4913], ["Ge", "2a", 0.9934, 0, 0.5122], ["Se", "2a", 0.6395, 0, 0.115], ["Se", "4b", 0.1517, 0.1939, 0.5046], ["S", "2a", 0.0217, 0, 0.8799]], "relaxed_in": "r²SCAN+rVV10", "starting_structure": "a calculated one from the Open Quantum Materials Database"}, "values": {"r²SCAN_gap_without_the_coupling_eV": 0.52, "r²SCAN_gap_with_the_coupling_eV": 0.52, "valence_top_at": "zone-boundary point k = (1, 0, −0.5)", "conduction_bottom_at": "Γ", "valence_spin_splitting_meV": 0, "valence_spin_splitting_coefficient_α_eV_Å": 0.09, "conduction_spin_splitting_meV": 0, "conduction_spin_splitting_coefficient_α_eV_Å": 0.09}, "ground_state": {"method": "r²SCAN+rVV10", "program": "dft", "energy_above_hull_meV_per_atom": 8, "magnetic_order": "none"}, "notes_on_the_results": {"notes": ["r²SCAN's gap with the coupling, 0.52 eV, is well under HSE06's with spin–orbit coupling, 1.05, which can make the spin splittings many times too large.", "Without the coupling, neither edge is a threefold level that lies clear of the other bands, so no split-off energy is given.", "Spins at the valence edge: the band's two branches lie within 1 meV of each other. Near the zone-boundary point k = (1, 0, −0.5) they part by 2αk, with a linear coefficient α of 0.09 eV Å across [1 0 0] and next to nothing along it. The spins turn the opposite way to k as k goes round the point, in Dresselhaus's pattern. Their component along any one axis makes up at most 55% of their squared length, with each direction of k weighted by its splitting squared. Rashba's pattern makes up 6% of the spins' squared length, with the same weights.", "Spins at the conduction edge: the band's two branches lie within 1 meV of each other. Near Γ they part by 2αk, with a linear coefficient α of 0.09 eV Å roughly along [2 0 3], 0.06 along [0 1 0], and next to nothing at right angles to both. The spins mix Rashba's pattern with Dresselhaus's. Their component along any one axis makes up at most 73% of their squared length, with each direction of k weighted by its splitting squared. Rashba's pattern makes up 51% of the spins' squared length, with the same weights."]}, "run_times": {"this_property": ["r²SCAN single point, 2 runs (8 atoms): 15 s (60 k-points) and 25 s (192 k-points) on 4 vCPUs.", "r²SCAN single point with band energies (8 atoms, 5×5×5 k-mesh, bands at 200 k-points): 20 s on 16 vCPUs (AMD EPYC).", "r²SCAN single point with band energies (8 atoms, 5×5×5 k-mesh, bands at 29 k-points): 25 s on 4 vCPUs (AMD EPYC).", "r²SCAN+SOC single point with band energies (8 atoms, 72 k-points, with a search for the band edges over many further k-points): 57 s on 16 vCPUs (AMD EPYC).", "Together these used 25 vCPU-minutes."]}}